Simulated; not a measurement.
{"formula": "Sr4AlMoO8", "space_group": "Cmmm", "property": "effective masses", "method": {"name": "r²SCAN+U without spin–orbit coupling or phonons, as the bare bands' conductivity masses, averaged over each edge's carriers at 300 K", "program": "The DFT code and BoltzTraP2 26.3.1"}, "notes": ["A carrier's mass is the harmonic mean over directions.", "The distance to the next band is the least at one k-point, among the states within 0.1 eV of the edge.", "The moments are held in their order, which a real crystal may have lost at 300 K. Another order, even of nearly the same energy, can halve or double a heavy mass.", "Values are capped at 50 mₑ. A heavier mass is only rough, and the interpolation's noise can make it far too light.", "These masses can depend strongly on the U, and with the same U two codes differed by a quarter in one of our tests. Real carriers in such a crystal may hop as small polarons, which are left out.", "The remaining notes are on the crystal's structure and ground state.", "The gap in r²SCAN+U may be too narrow, but a U on Mo or W can also open a gap in a crystal that is really a metal.", "r²SCAN+U can choose the wrong magnetic order, or give one to a crystal that really has none.", "A U can give moments to a compound with one d electron that really has none, as it does the metal SrVO₃, and VO₂, whose ions really pair."], "caution": "Some of these results are doubtful; see the notes after them.", "values": {"electron_mass_mₑ": 1.3, "electron_masses_by_direction_mₑ": {"along a": 0.72, "along c": 1.1, "along b": "over 50"}, "electron_density_of_states_mass_mₑ": 2.7, "effective_density_of_conduction_states_at_300_K_per_cm3": 1.1e+20, "distance_to_the_next_conduction_band_of_its_spin_eV": 0.16, "hole_mass_mₑ": "over 50", "hole_masses_by_direction_mₑ": {"along a": 24, "along c": "over 50", "along b": "over 50"}, "hole_density_of_states_mass_mₑ": 18, "effective_density_of_valence_states_at_300_K_per_cm3": 1.9e+21, "distance_to_the_next_valence_band_of_its_spin_eV": 1.18}, "structure": {"cell": {"a": 5.4, "b": 12.677, "c": 5.459}, "sites": [["Sr", "4i", 0, 0.3502, 0], ["Sr", "4j", 0, 0.1453, 0.5], ["Al", "2a", 0, 0, 0], ["Mo", "2c", 0.5, 0, 0.5], ["O", "4i", 0, 0.1545, 0], ["O", "4j", 0, 0.3396, 0.5], ["O", "8o", 0.25, 0, 0.2459]], "relaxed_in": "r²SCAN+U (U = 2.7 eV on Mo)", "starting_structure": "a guess, made by putting other elements into another crystal's structure, and relaxing or resizing it with learned potentials"}, "ground_state": {"method": "r²SCAN+U", "program": "dft", "energy_above_hull_meV_per_atom": 0, "magnetic_order": "antiferromagnetic"}, "notes_on_the_results": {"notes": ["Electrons: 0.72 mₑ along a, 1.11 along c and 230 along b, with a harmonic mean of 1.31. Their density-of-states mass, with all bands and valleys, is 2.69 mₑ. At the edge's own wavevector, the next band of its spin lies 0.39 eV higher. Among the states within 0.1 eV of the edge, that vertical distance falls to about 0.16 eV.", "Holes: 24.4 mₑ along a, 100 along c and 230 along b, with a harmonic mean of 55. Their density-of-states mass, with all bands and valleys, is 18.0 mₑ. At the edge's own wavevector, the next band of its spin lies 1.27 eV lower. Among the states within 0.1 eV of the edge, that vertical distance falls to about 1.18 eV.", "The magnetic cell is twice as large as the crystal's primitive cell. That folds the bands, so the next band can be the same one, brought from another wavevector."], "on_the_method": {"known_error": "We have no test on magnets or on bands as narrow as its holes', whose masses depend strongly on the functional and the U, and whose real carriers often hop as small polarons."}}, "run_times": {"this_property": ["r²SCAN+U single point with band energies, 6 runs (28 atoms, 135 k-points, spin-polarised): from 13 s (bands at 1 k-point) to 1.8 min (bands at 320 k-points) on 16 vCPUs (AMD EPYC), summing to 6.3 min.", "BoltzTraP2, band interpolation and Boltzmann transport (28 atoms, 6 bands, 381 irreducible k-points): 4 s on 4 vCPUs (Intel Xeon).", "Together these used 1.7 vCPU-hours."]}}